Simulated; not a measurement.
{"formula": "TiAl3", "space_group": "I4/mmm", "property": "shifts of the vibrations at Γ with pressure", "method": {"name": "harmonic modes at Γ, from force constants by perturbation theory in r²SCAN, in cells with 2% less and more volume, with the shape and atoms relaxed", "program": "The DFT code, with our own scripts for the modes and their slopes", "known_error": "In our only test on a metal, Sb, the slope was nearly twice the measured one, while in 14 insulators without moments, half of 62 measured slopes, all under 10 cm⁻¹ per GPa, were met within 0.4."}, "notes": ["A Grüneisen parameter is −d ln ν/d ln V, and a slope is that times the frequency over the bulk modulus, both at zero pressure and 0 K.", "In our tests, two codes' Grüneisen parameters differed by up to 0.15 for lines above 170 cm⁻¹, and mostly by up to 0.4 for those from 90 to 150, and none under 90 was compared.", "The k-points can move a metal's low modes far: in our tests a denser mesh raised one by half in one metal, and made a large imaginary one real in another."], "caution": "Some of these results are doubtful; see the notes after them.", "structure": {"cell": {"a": 3.824, "c": 8.562}, "sites": [["Ti", "2a", 0, 0, 0], ["Al", "2b", 0, 0, 0.5], ["Al", "4d", 0, 0.5, 0.25]], "relaxed_in": "r²SCAN", "starting_structure": "a calculated one from the Materials Project"}, "values": {"highest_mode_slope_cm-1_per_GPa": 4.5, "highest_mode_gruneisen_parameter": 1.43, "least_gruneisen_parameter_of_modes_from_50_cm-1": 1.43, "modes": [{"frequency_cm-1": 207, "symmetry": "A2u", "allowed_in": "infrared", "gruneisen_parameter": 1.64, "slope_cm-1_per_GPa": 3.0, "kinetic_energy_and_motion": "Al 67%, Ti 33%"}, {"frequency_cm-1": 237, "symmetry": "Eu", "allowed_in": "infrared", "gruneisen_parameter": 1.63, "slope_cm-1_per_GPa": 3.4, "kinetic_energy_and_motion": "Al 73%, Ti 27%"}, {"frequency_cm-1": 269, "symmetry": "B1g", "allowed_in": "Raman", "gruneisen_parameter": 1.5, "slope_cm-1_per_GPa": 3.5, "kinetic_energy_and_motion": "Al 100%"}, {"frequency_cm-1": 338, "symmetry": "A2u", "allowed_in": "infrared", "gruneisen_parameter": 1.82, "slope_cm-1_per_GPa": 5.3, "kinetic_energy_and_motion": "Al 70%, Ti 30%"}, {"frequency_cm-1": 349, "symmetry": "Eg", "allowed_in": "Raman", "gruneisen_parameter": 1.63, "slope_cm-1_per_GPa": 4.9, "kinetic_energy_and_motion": "Al 100%"}, {"frequency_cm-1": 361, "symmetry": "Eu", "allowed_in": "infrared", "gruneisen_parameter": 1.43, "slope_cm-1_per_GPa": 4.5, "kinetic_energy_and_motion": "Al 64%, Ti 36%"}], "bulk_modulus_GPa": 115, "percent_change_of_axes_for_1_percent_of_volume": {"a": 0.33, "c": 0.35}}, "measured": ["Measured: bulk modulus 97 GPa (ultrasonic pulse echo).", "Measured: bulk modulus 105.6 GPa (tI8, polycrystal, average of single-crystal constants)."], "ground_state": {"method": "r²SCAN", "program": "dft", "energy_above_hull_meV_per_atom": 9, "magnetic_order": "none"}, "notes_on_the_results": {"notes": ["If it's really a metal, free electrons largely hide the infrared lines.", "A separate calculation of its harmonic spectrum, by frozen waves, found no imaginary mode at its own wavevectors.", "The remaining notes are on the crystal's structure and ground state.", "The crystal lies 9 meV per atom above another structure of this formula, in space group I4/mmm too but with its atoms arranged differently."]}, "run_times": {"this_property": ["r²SCAN relaxation in a fixed cell, 5 runs (4 atoms, 3,456 k-points, 1 step): 5 to 7 s each on 16 vCPUs (AMD EPYC), summing to 28 s.", "r²SCAN DFPT Γ-point phonons with their ground state, 3 runs (4 atoms, 3,200 k-points): 71 to 79 s each on 16 vCPUs (AMD EPYC), summing to 3.7 min.", "Together these used 67 vCPU-minutes."]}}